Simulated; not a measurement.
{"material": "Au(001) on NiGe(210) (MnP structure)", "family": "metal films on silicides and a germanide", "design": {"metal": "Au(001)", "substrate": "NiGe(210)"}, "interface": "Au(001) on NiGe(210) (MnP structure)", "metal_structure": "fcc", "model": "A clean film on a clean face, at 0 K. It is strained to a common cell with at least six of its atoms to a layer, and never to a smaller one or a multiple of that, even where the two lattices match, so it usually meets the face at many different sites. The work of adhesion is the work to part them, or twice the metal's surface energy if that is less. The contact angle follows from it by the Young–Dupré equation.", "method": "r²SCAN+rVV10 with PAW at 450 eV, in the DFT code. The learned potential PET-MAD searched for the face's reconstruction and the film's placing, and DFT relaxed the lowest that it found, with the ceramic's lower half held and the film's outer layers rigid. There is no dipole correction. Each material's crystal and surface energy, and an insulator's band edges, were calculated once beforehand, and aren't among this design's timed runs.", "check_against_measurements": {"summary": "No measurement of wetting was found for these crystals, so the values are unchecked. On insulating oxides and halides, the same method's changes were 0.73 J/m² off, against 0.84 for predicting none.", "properties": {}}, "caution": "Some of these results are doubtful; see the notes after them.", "work_of_adhesion_J_per_m2": 2.29, "work_to_part_J_per_m2": 2.29, "work_to_part_before_sides_relax_J_per_m2": 2.82, "work_to_part_by_PET_MAD_J_per_m2": 1.72, "given_back_as_sides_relax_J_per_m2": {"film": 0.4, "ceramic": 0.14}, "contact_angle_degrees": 50, "metal_surface_energy_J_per_m2": 1.39, "ceramic_surface_energy_mean_of_both_faces_J_per_m2": 1.72, "first_layer_above_highest_ceramic_atom_angstrom": 1.45, "first_layer_to_nearest_ceramic_atom": {"Au–Ge": {"least_angstrom": 2.49, "mean_angstrom": 2.58, "film_atoms": 6, "film_atoms_near_the_least": 6, "near_means_within_angstrom": 0.35}, "Au–Ni": {"least_angstrom": 2.52, "mean_angstrom": 2.7, "film_atoms": 6, "film_atoms_near_the_least": 6, "near_means_within_angstrom": 0.35}}, "in_the_top_angstrom_of_a_cell_of_the_bare_face": "2 Ge and 2 Ni", "area_angstrom2": 50.2, "film_principal_strains": [-0.0027, -0.0029], "angle_as_laid_between_film_shortest_in_plane_bond_and_face_shortest_repeat_degrees": 0.0, "k_mesh": [5, 3, 1], "crystals": ["NiGe is indexed in Pnma, with a = 5.301 Å, b = 3.433 Å, c = 5.782 Å, as DFT relaxed it. It started from the Crystallography Open Database's entry 9008935, which PET-MAD relaxed first."], "structure_relaxed_by_PET_MAD": {"cell_angstrom": [[0.0, 5.782, 0.0], [-8.674, 0.0, 0.0], [0.0, 0.0, 26.796]], "elements": ["Ge", "Ge", "Ni", "Ni", "Ni", "Ni", "Ge", "Ge", "Ge", "Ge", "Ni", "Ni", "Ni", "Ni", "Ge", "Ge", "Ge", "Ge", "Ni", "Ni", "Ni", "Ni", "Ge", "Ge", "Ge", "Ge", "Ni", "Ni", "Ni", "Ni", "Ge", "Ge", "Au", "Au", "Au", "Au", "Au", "Au", "Au", "Au", "Au", "Au", "Au", "Au", "Au", "Au", "Au", "Au", "Au", "Au", "Au", "Au", "Au", "Au", "Au", "Au"], "positions_angstrom": [[-2.735, 2.131, 5.501], [-7.071, 0.762, 5.5], [-4.778, 1.052, 5.89], [-0.441, 1.838, 5.889], [-6.066, 4.835, 6.836], [-1.729, 3.838, 6.836], [-8.047, 3.65, 6.747], [-3.71, 5.022, 6.747], [-5.585, 2.498, 7.448], [-1.247, 0.392, 7.448], [-7.528, 1.122, 7.849], [-3.192, 1.768, 7.849], [-0.14, 4.674, 8.862], [-4.478, 3.999, 8.862], [-2.131, 3.388, 9.092], [-6.468, 5.285, 9.092], [-8.179, 2.466, 9.636], [-3.862, 0.427, 9.573], [-1.462, 1.1, 9.768], [-5.846, 1.779, 9.793], [-2.868, 4.647, 10.964], [-7.155, 4.05, 11.011], [-4.824, 3.306, 11.209], [-0.474, 5.353, 11.21], [-2.256, 2.276, 11.695], [-6.585, 0.596, 11.834], [-4.242, 1.069, 11.816], [-8.569, 1.851, 11.93], [-5.296, 4.781, 12.896], [-1.24, 3.924, 12.872], [-7.562, 3.543, 13.309], [-2.929, 5.519, 13.229], [-4.68, 1.138, 14.554], [-1.575, 1.634, 14.436], [-7.457, 1.248, 14.423], [-3.521, 3.659, 14.777], [-0.462, 4.758, 15.129], [-6.209, 4.42, 15.267], [-4.803, 2.806, 17.107], [-1.906, 3.04, 17.032], [0.936, 2.969, 17.105], [-4.726, -0.003, 17.157], [-1.926, 0.205, 17.096], [1.007, 0.179, 17.167], [-3.335, 1.549, 19.246], [-0.444, 1.549, 19.246], [-6.227, 1.549, 19.246], [-3.335, 4.44, 19.246], [-0.444, 4.44, 19.246], [-6.227, 4.44, 19.246], [-4.781, 2.995, 21.296], [-1.889, 2.995, 21.296], [1.002, 2.995, 21.296], [-4.781, 0.104, 21.296], [-1.889, 0.104, 21.296], [1.002, 0.104, 21.296]]}, "structure_relaxed_by_DFT": {"cell_angstrom": [[0.0, 5.782, 0.0], [-8.674, 0.0, 0.0], [0.0, 0.0, 26.796]], "elements": ["Ge", "Ge", "Ni", "Ni", "Ni", "Ni", "Ge", "Ge", "Ge", "Ge", "Ni", "Ni", "Ni", "Ni", "Ge", "Ge", "Ge", "Ge", "Ni", "Ni", "Ni", "Ni", "Ge", "Ge", "Ge", "Ge", "Ni", "Ni", "Ni", "Ni", "Ge", "Ge", "Au", "Au", "Au", "Au", "Au", "Au", "Au", "Au", "Au", "Au", "Au", "Au", "Au", "Au", "Au", "Au", "Au", "Au", "Au", "Au", "Au", "Au", "Au", "Au"], "positions_angstrom": [[-2.735, 2.131, 5.501], [-7.071, 0.762, 5.5], [-4.778, 1.052, 5.89], [-0.441, 1.838, 5.889], [-6.066, 4.835, 6.836], [-1.729, 3.838, 6.836], [-8.047, 3.65, 6.747], [-3.71, 5.022, 6.747], [-5.585, 2.498, 7.448], [-1.247, 0.392, 7.448], [-7.528, 1.122, 7.849], [-3.192, 1.768, 7.849], [-0.14, 4.674, 8.862], [-4.478, 3.999, 8.862], [-2.131, 3.388, 9.092], [-6.468, 5.285, 9.092], [-8.201, 2.462, 9.625], [-3.886, 0.432, 9.562], [-1.476, 1.094, 9.767], [-5.865, 1.787, 9.793], [-2.885, 4.652, 10.943], [-7.159, 4.038, 10.986], [-4.823, 3.299, 11.193], [-0.479, 5.349, 11.194], [-2.281, 2.284, 11.682], [-6.61, 0.594, 11.812], [-4.27, 1.066, 11.806], [-8.597, 1.844, 11.927], [-5.313, 4.774, 12.856], [-1.258, 3.935, 12.846], [-7.582, 3.558, 13.272], [-2.937, 5.531, 13.204], [-4.728, 1.137, 14.511], [-1.609, 1.623, 14.434], [-7.499, 1.275, 14.412], [-3.541, 3.639, 14.702], [-0.459, 4.771, 15.079], [-6.211, 4.41, 15.211], [-4.809, 2.803, 17.018], [-1.904, 3.058, 16.943], [0.928, 2.929, 16.988], [-4.715, -0.003, 17.06], [-1.935, 0.219, 17.001], [1.019, 0.15, 17.098], [-3.334, 1.534, 19.097], [-0.443, 1.534, 19.097], [-6.226, 1.534, 19.097], [-3.334, 4.425, 19.097], [-0.443, 4.425, 19.097], [-6.226, 4.425, 19.097], [-4.78, 2.979, 21.147], [-1.889, 2.979, 21.147], [1.003, 2.979, 21.147], [-4.78, 0.088, 21.147], [-1.889, 0.088, 21.147], [1.003, 0.088, 21.147]]}, "notes_on_the_results": {"warnings": ["The first layer's atoms have moved sideways against one another by 0.7 Å in rms, so that layer has turned or rearranged under the rest of the film, and the results are for that structure. In PET-MAD this placing takes 1.72 J/m² to part, against a median of 1.62 for all 16."]}, "run_times": ["search of a film's placings with PET-MAD (56 atoms): 78 s on 16 vCPUs (AMD EPYC).", "r²SCAN+rVV10 relaxation of a slab, 5 runs (24 to 56 atoms): 63 to 831 s each on 16 vCPUs (AMD EPYC, Intel Xeon)."]}